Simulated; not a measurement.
{"formula": "Sc2CuAuSn2", "space_group": "Pm", "property": "electric field gradients and quadrupole couplings", "method": {"name": "r²SCAN", "program": "dft", "known_error": "These runs use's own PAW data, which differ from the ground state's."}, "notes": ["The gradients are for atoms at rest. Vzz is the tensor's principal value of largest size. A coupling is the size of eQVzz/h, for the isotope's tabulated quadrupole moment Q (Stone, IAEA, INDC(NDS)-0833, 2021). A site's number counts its element's sites in the structure's order.", "Spin–orbit coupling is left out, which can move the gradients at and beside Au and Sn. In our tests it moved some heavy elements' by next to nothing, and Bi's in Bi₂Se₃ by over half."], "caution": "Some of these results are doubtful; see the notes after them.", "values": {"sites": {"Sc1": {"Vzz_1e21_V_per_m2": -0.13, "asymmetry": 0.63, "isotope": "45Sc", "quadrupole_coupling_size_MHz": 0.68, "highest_NQR_line_MHz": 0.14}, "Sc2": {"Vzz_1e21_V_per_m2": 0.93, "asymmetry": 0.65, "isotope": "45Sc", "quadrupole_coupling_size_MHz": 4.97, "highest_NQR_line_MHz": 1.02}, "Sc3": {"Vzz_1e21_V_per_m2": 0.67, "asymmetry": 0.54, "isotope": "45Sc", "quadrupole_coupling_size_MHz": 3.58, "highest_NQR_line_MHz": 0.744}, "Sc4": {"Vzz_1e21_V_per_m2": 0.64, "asymmetry": 0.35, "isotope": "45Sc", "quadrupole_coupling_size_MHz": 3.38, "highest_NQR_line_MHz": 0.716}, "Sc5": {"Vzz_1e21_V_per_m2": 0.78, "asymmetry": 0.83, "isotope": "45Sc", "quadrupole_coupling_size_MHz": 4.13, "highest_NQR_line_MHz": 0.821}, "Sc6": {"Vzz_1e21_V_per_m2": 0.71, "asymmetry": 0.26, "isotope": "45Sc", "quadrupole_coupling_size_MHz": 3.79, "highest_NQR_line_MHz": 0.806}, "Sc7": {"Vzz_1e21_V_per_m2": -0.9, "asymmetry": 0.18, "isotope": "45Sc", "quadrupole_coupling_size_MHz": 4.8, "highest_NQR_line_MHz": 1.02}, "Sc8": {"Vzz_1e21_V_per_m2": -0.82, "asymmetry": 0.76, "isotope": "45Sc", "quadrupole_coupling_size_MHz": 4.35, "highest_NQR_line_MHz": 0.875}, "Cu1": {"Vzz_1e21_V_per_m2": -0.13, "asymmetry": 0.3, "isotope": "63Cu", "quadrupole_coupling_size_MHz": 0.692, "highest_NQR_line_MHz": 0.351}, "Cu2": {"Vzz_1e21_V_per_m2": -0.59, "asymmetry": 0.22, "isotope": "63Cu", "quadrupole_coupling_size_MHz": 3.15, "highest_NQR_line_MHz": 1.59}, "Cu3": {"Vzz_1e21_V_per_m2": -0.21, "asymmetry": 0.94, "isotope": "63Cu", "quadrupole_coupling_size_MHz": 1.1, "highest_NQR_line_MHz": 0.628}, "Cu4": {"Vzz_1e21_V_per_m2": -0.51, "asymmetry": 0.05, "isotope": "63Cu", "quadrupole_coupling_size_MHz": 2.73, "highest_NQR_line_MHz": 1.36}, "Au1": {"Vzz_1e21_V_per_m2": 4.01, "asymmetry": 0.44, "Vzz_axis": "along its bonds to Sc and Sn", "isotope": "197Au", "quadrupole_coupling_size_MHz": 53.0, "highest_NQR_line_MHz": 27.3}, "Au2": {"Vzz_1e21_V_per_m2": -1.15, "asymmetry": 0.87, "Vzz_axis": "at 22° to its shortest bond (to Sc)", "isotope": "197Au", "quadrupole_coupling_size_MHz": 15.2, "highest_NQR_line_MHz": 8.47}, "Au3": {"Vzz_1e21_V_per_m2": 0.81, "asymmetry": 0.92, "Vzz_axis": "along b", "isotope": "197Au", "quadrupole_coupling_size_MHz": 10.6, "highest_NQR_line_MHz": 6.03}, "Au4": {"Vzz_1e21_V_per_m2": 3.13, "asymmetry": 0.5, "Vzz_axis": "along its bonds to Sc and Sn", "isotope": "197Au", "quadrupole_coupling_size_MHz": 41.4, "highest_NQR_line_MHz": 21.5}, "Sn1": {"Vzz_1e21_V_per_m2": -2.17, "asymmetry": 0.13}, "Sn2": {"Vzz_1e21_V_per_m2": 3.29, "asymmetry": 0.29}, "Sn3": {"Vzz_1e21_V_per_m2": -4.08, "asymmetry": 0.58}, "Sn4": {"Vzz_1e21_V_per_m2": -2.9, "asymmetry": 0.88}, "Sn5": {"Vzz_1e21_V_per_m2": 3.63, "asymmetry": 0.53}, "Sn6": {"Vzz_1e21_V_per_m2": -3.04, "asymmetry": 0.44}, "Sn7": {"Vzz_1e21_V_per_m2": 0.85, "asymmetry": 0.17}, "Sn8": {"Vzz_1e21_V_per_m2": 4.05, "asymmetry": 0.1}}}, "structure": {"cell": {"a": 7.773, "b": 4.477, "c": 14.86, "beta": 99.83}, "sites": [["Sc", "1a", 0, 0, 0], ["Sc", "1a", 0.2444, 0, 0.751], ["Sc", "1a", 0.493, 0, 0.5018], ["Sc", "1a", 0.7466, 0, 0.2443], ["Sc", "1b", 0.002, 0.5, 0.5025], ["Sc", "1b", 0.2451, 0.5, 0.2441], ["Sc", "1b", 0.4997, 0.5, 0.0022], ["Sc", "1b", 0.7552, 0.5, 0.7541], ["Cu", "1a", 0.1847, 0, 0.5646], ["Cu", "1a", 0.6868, 0, 0.0608], ["Cu", "1a", 0.9384, 0, 0.8148], ["Cu", "1b", 0.1852, 0.5, 0.0603], ["Au", "1a", 0.4332, 0, 0.3102], ["Au", "1b", 0.4364, 0.5, 0.814], ["Au", "1b", 0.6859, 0.5, 0.565], ["Au", "1b", 0.9356, 0.5, 0.3108], ["Sn", "1a", 0.1238, 0, 0.3808], ["Sn", "1a", 0.3709, 0, 0.1176], ["Sn", "1a", 0.6355, 0, 0.8791], ["Sn", "1a", 0.884, 0, 0.6309], ["Sn", "1b", 0.1162, 0.5, 0.8778], ["Sn", "1b", 0.3624, 0.5, 0.6236], ["Sn", "1b", 0.6228, 0.5, 0.375], ["Sn", "1b", 0.8719, 0.5, 0.118]], "relaxed_in": "r²SCAN", "starting_structure": "a calculated one from the Open Quantum Materials Database"}, "ground_state": {"method": "r²SCAN", "program": "dft", "energy_above_hull_meV_per_atom": 11, "magnetic_order": "none"}, "notes_on_the_results": {"notes": ["At Au3, a coarser mesh of k-points changes the gradient by 6%.", "By Löwdin's projections in the DFT code, Au1's d orbitals hold 9.53 electrons, and dxy + dx²−y² − (dxz + dyz)/2 − dz² is 0.00, with z along the axis of Vzz; Au2's d orbitals hold 9.53 electrons, and dxy + dx²−y² − (dxz + dyz)/2 − dz² is 0.00, with z along the axis of Vzz; Au4's d orbitals hold 9.53 electrons, and dxy + dx²−y² − (dxz + dyz)/2 − dz² is 0.00, with z along the axis of Vzz. These counts move charge from anions to cations, so they compare only between sites with like neighbours, and to about 0.03 electron. A positive imbalance makes Vzz more positive, but uneven p orbitals, which aren't counted, often outweigh it.", "The gradient at Au1, Au2, Au3 and Au4 is less sure than the known error says. Those of linear gold(I) were 11 to 38% too small, and those of square-planar gold(III) up to 1.9 mm/s off, most of all where the measured one is near zero.", "At Sc1, Sc2, Sc3, Sc4, Sc5, Sc6, Sc7, Sc8, Cu1, Cu2, Cu3, Cu4, Sn1, Sn2, Sn3, Sn4, Sn5, Sn6, Sn7 and Sn8, a coarser mesh of k-points may change the gradient by up to a quarter, or by 0.04 × 10²¹ V/m² where it is small.", "Where the asymmetry is near 1, Vzz's sign and axis say little."]}, "run_times": {"this_property": ["r²SCAN single point with electric field gradients (24 atoms, 336 k-points): 95 s on 16 vCPUs (Intel Xeon).", "r²SCAN single point with electric field gradients on a coarser k-mesh as a check (24 atoms, 210 k-points): 59 s on 16 vCPUs (Intel Xeon).", "r²SCAN single point (24 atoms, 210 k-points): 3.1 min on 16 vCPUs (Intel Xeon).", "Together these used 91 vCPU-minutes."]}}